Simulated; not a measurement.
{"formula": "FeVCl6", "space_group": "C2/c", "property": "relaxed structure and formation energy", "method": {"name": "r²SCAN+U+rVV10 (U = 2.5 eV on Fe and 1 eV on V)", "program": "dft", "known_error": "On oxides and halides with a U in our tests, it missed measured formation enthalpies by 0.03 eV per atom and volumes by 2% on average. Its competing phases and elements may have used any of our builds. Put on one zero, their energies agreed within 0.13 meV per atom in nine of ten, but about one magnetic run in fifty ended in another state."}, "notes": ["A learned potential took the relaxation's first steps, and DFT finished it. No distortion of lower symmetry was looked for, except any that an order of spins or orbitals brings, so the crystal may be unstable against one.", "The hull is built from a list of measured and predicted phases of these elements, in the same method. Most of those were relaxed by a learned potential and then loosely by DFT, which in a few left the potential's cell as it was.", "The energies of the metals with a U, and of O₂, F₂ and Cl₂, each have a shift that is fitted to measured formation enthalpies.", "A label such as Cl1 counts that element's sites, in the structure's order.", "The crystal's structure is within 0.1 Å of space group P-31c.", "Through its 6 Cl, Fe shares edges with 3 V. Through its 6 Cl, V shares edges with 3 Fe.", "The formation energy is relative to Fe's fitted energy, V's fitted energy and Cl₂'s fitted energy.", "Our list of phases has no other structure of this formula, so none was compared.", "In our tests on five chlorides and bromides, the gap in r²SCAN with a U was up to 1.5 eV too narrow.", "r²SCAN+U+rVV10 can choose the wrong magnetic order, or give one to a crystal that really has none.", "With a U, an order of the d orbitals can distort a crystal far more than it really does."], "caution": "Some of these results are doubtful; see the notes after them.", "structure": {"cell": {"a": 6.077, "b": 10.506, "c": 11.591, "beta": 90.44}, "sites": [["Fe", "4e", 0, 0.0012, 0.25], ["V", "4e", 0, 0.3351, 0.25], ["Cl", "8f", 0.1413, 0.1677, 0.3689], ["Cl", "8f", 0.1772, 0.4889, 0.3675], ["Cl", "8f", 0.1782, 0.1561, 0.8669]], "relaxed_in": "r²SCAN+U+rVV10 (U = 2.5 eV on Fe and 1 eV on V)", "before_relaxation": {"source": "a calculated one, made by putting other elements into a structure from the Materials Project or the Crystallography Open Database and relaxing it with the learned potential PET-OMat", "space_group": "P-31c", "cell": {"a": 6.188, "c": 13.121}, "sites": [["Fe", "2a", 0, 0, 0.25], ["V", "2c", "1/3", "2/3", 0.25], ["Cl", "12i", 0.0385, 0.3418, 0.1464]]}}, "values": {"formation_energy_eV_per_atom": -1.276, "energy_above_hull_meV_per_atom": 0, "band_gap_eV": 1.34, "gap_is_direct": false, "least_direct_gap_eV": 1.38, "density_g_per_cm3": 2.87, "volume_Å3_per_atom": 23.12, "magnetic_order": "antiferromagnetic", "kind_of_order_is_decided_in_this_method": true, "net_moment_μB_per_formula_unit": 0.0, "dimensions_of_bonding": 2, "is_polar": false, "nearest_neighbours_Å": {"V–Cl": 2.37, "Fe–Cl": 2.38}, "neighbours": {"Fe": "6 Cl (2 at 2.38, 2 at 2.39 and 2 at 2.40 Å) [FeCl₆ octahedron, angles 85 to 94°]", "V": "6 Cl (2 at 2.37 and 4 at 2.39 Å) [VCl₆ octahedron, angles 85 to 94°]", "Cl1": "1 Fe at 2.38 Å and 1 V at 2.39 Å (Fe–Cl–V 95°)", "Cl2": "1 V at 2.37 Å and 1 Fe at 2.40 Å (V–Cl–Fe 95°)", "Cl3": "1 V at 2.39 Å and 1 Fe at 2.39 Å (V–Cl–Fe 94°)"}, "shortest_distances_of_other_pairs_Å": {"Fe–V": 3.5}, "lowest_mixture_of_other_formulas": [{"formula": "FeCl3", "space_group": "R-3", "share_of_atoms": 0.5, "formation_energy_eV_per_atom": -1.054, "structure_is_from": "the Materials Project"}, {"formula": "VCl3", "space_group": "P-1", "share_of_atoms": 0.5, "formation_energy_eV_per_atom": -1.498, "structure_is_from": "the Materials Project"}], "energy_above_that_mixture_meV_per_atom": 0}, "notes_on_the_results": {"notes": ["The crystal's relaxation began in space group P-31c with 16 atoms in the primitive cell, and didn't keep that symmetry.", "The strongest bonds, judged by their lengths, form layers, and the shortest contact between those is Cl–Cl at 3.63 Å.", "Occupations of the d shells' natural orbitals, out of 1 for each spin, with U = 2.5 eV on Fe and 1 eV on V: Fe, majority 1.00 × 5 and minority 0.34, 0.33, 0.08 × 2, 0.07; V, majority 0.99, 0.98, 0.30, 0.29, 0.14 and minority 0.24, 0.23, 0.09, 0.07, 0.06.", "The electrons with a U may settle in several states, and this is the lowest that a search found in this cell. The orbitals with a U have less symmetry than the starting structure, and the atoms were free to follow.", "The band gap is indirect, from a point near k = (0.31, 0.58, 0.28) to the zone-boundary point k = (0, 1, 0). The least direct gap lies at the zone-boundary point k = (0, 1, 0). Here k is in the reciprocal axes of the conventional cell."]}, "run_times": {"relaxation_and_ground_state": ["The learned potential PET-OMat, first guess at the structure, which DFT may not use (16 atoms): 8 s on 4 vCPUs (Intel Xeon).", "r²SCAN+U+rVV10 single point, 3 runs (16 atoms, 32 k-points, spin-polarised): 2.0 to 2.8 min each on 4 vCPUs (Intel Xeon), summing to 7.1 min.", "r²SCAN+U+rVV10 search for the lowest filling of the orbitals, 3 runs (16 atoms, 12 k-points, spin-polarised, light settings): 77 s to 21 min each on 4 vCPUs (Intel Xeon), summing to 39 min.", "r²SCAN+U+rVV10 single point, 19 runs (16 atoms): from 23 s (18 k-points, spin-polarised, light settings) to 90 s (32 k-points, spin-polarised) on 4 vCPUs (Intel Xeon), summing to 12 min.", "r²SCAN+U+rVV10 single point, 21 runs (spin-polarised): from 7 s (32 atoms, 8 k-points, light settings) to 29 s (32 atoms, 12 k-points, light settings) on 16 vCPUs, summing to 6.1 min.", "r²SCAN+U+rVV10 relaxation, 6 runs (16 atoms, spin-polarised): from 19 s (32 k-points, 3 steps) to 56 s (108 k-points, 4 steps) on 16 vCPUs, summing to 3.2 min.", "r²SCAN+U+rVV10 single point with band energies, 2 runs (16 atoms, 108 k-points, spin-polarised): 48 s (bands at 20 k-points) and 65 s (bands at 68 k-points) on 16 vCPUs (Intel Xeon).", "Together these used 6.9 vCPU-hours."]}}